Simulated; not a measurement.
{"step": "AlH(CH3)2* → Al(CH3)2* + H*", "covered_by": "CH3*, 6 in the cell, or 6.6 a nm²", "face": "CoAl(110)", "about": "Part of a network of reactions for the thermal atomic layer deposition of CoAl on itself. The slab was cut from the crystal at rev-vdW-DF2's lattice (a = 2.839 Å), and is 6.2 Å thick, with its lowest 50% of atoms held and Al and Co outermost. It's the face that NiAl and RhAl have lowest in rev-vdW-DF2, and its surface energy is 5% above that of CoAl's own lowest, (210), at the middle of the film's range of chemical potentials. In rev-vdW-DF2's tests of this slab with Cl, CO and an adatom, a finer k-mesh than the energies' moved an energy of adsorption by up to 0.02 eV (0.8%), a wider cell (where the site was the same) by 0.006 eV (0.3%), and more held layers by 0.04 eV (1.9%), where the percentages are of those energies' mean size. The clean slab has no moment in rev-vdW-DF2, but r²SCAN+rVV10 has a magnetic state that is 41 meV an atom lower, which isn't used.", "method": "Plane-wave PAW DFT in our DFT code. rev-vdW-DF2 made the structures and vibrations, from starts that learned potentials proposed, and r²SCAN+rVV10, optB88-vdW and RPBE are single points on those structures. optB88-vdW is close kin to rev-vdW-DF2, so their agreement shows little. RPBE has no dispersion, so it binds large fragments too weakly, to the slab and to each other. A star marks what is adsorbed. Energies are electronic, with no zero-point energy unless they say so. PET-MAD ran with D3 dispersion. The slab is Al32Co32, with its lowest 32 atoms held, in a cell of 0.91 nm² by 22.5 Å, with a dipole correction. Its k-mesh is 2×2 shifted for structures and 3×3 shifted for energies, which are extrapolated from a Gaussian smearing of 0.2 eV. Each energy had a search for lower electronic states. rev-vdW-DF2's also tested for a magnet, and the other methods have spin only where it found one. In a bond or a structure the slab's atoms are marked (s) and the layer's (l), and z is from the slab's highest atom under the layer alone. Atoms count as bonded within 1.22 times the sum of their covalent radii plus 0.1 Å, and hollows of different stacking aren't told apart. Wavenumbers are with the slab held still, so by the reduced mass the stretch of a bond to one of its atoms is too low, by up to about half where that atom is much the lighter. The layer is held still too, so the stretch of a heavy atom's bond to one of its light atoms can be several times too low. The layer's copies are spectators, and whatever the equation names is added to them. Every structure has that same count, which stay whole on the slab but are arranged anew, and its energy is taken against the layer alone, as its own search arranged it, which needn't be the lowest way. What is added can squeeze the spectators into the rest of a small cell, which can cost more than on a wide face at this coverage. Only a metal atom that is added, bare or in a complex, may bond to spectators, and not if one of its ligands is their like. Any other bond to one counts as another species, and so as another step. Whether such a layer would form, or last at a process's temperature, isn't tested here. Each reactant and product is at its lowest found, in a cell of its own with the whole layer. But AlH(CH3)2* was sought by landing the free molecule, so a lower form may lie behind a barrier. A path may pass through such a form, and the values still count from the given one.", "the_layer_alone_in_rev-vdW-DF2": {"copies_by_their_bonds": {"C to 1 Al and 1 Co": 2, "C to 1 Co": 2, "C to 1 Al and 2 Co": 2}}, "search": "The learned potential PET-MAD began 18 scans and 40 guesses with the bonds half made, tried tops in 64 further arrangements of the spectators, and refined the lowest. DFT tried 3 of its lowest paths, and a lower one may exist. Moves between sites, of the spectators too, are taken to be faster than the step.", "known_errors": ["Against 15 barriers of small molecules on Ru, Rh, Ir and NiAl, derived from measurements (three are those of functionals that match molecular beams, one of them RPBE), the mean absolute error was 0.41 eV (46% of the mean size) in rev-vdW-DF2, 0.50 (55%) in r²SCAN+rVV10, 0.35 (39%) in optB88-vdW and 0.16 (18%) in RPBE. On average rev-vdW-DF2 put the 7 from the gas 0.56 eV (77%) too low, the 5 splittings on the surface 0.29 eV (31%) too low and the 3 recombinations 0.28 eV (22%) too high. In rev-vdW-DF2, 29 differences between them of over 0.2 eV (0.87 on average) were 58% off, and 86% had the right sign. So rev-vdW-DF2 missed our pass mark (0.2 eV and 25%, with differences under 50% off and 85% right in sign). RPBE met it. Trends between faces are barely tested. No measured case had a halogen, a precursor or a large ligand, or was on Mo or a silicide.", "In all 26 whole reactions that were checked against tabulated enthalpies (of metal halides, carbonyls and RuO₄), all four methods put the way from the gaseous precursor to the film too far uphill, by a mean 1.6 to 1.9 eV a molecule (47% to 57% of the mean size). Their spread doesn't show this error, and how it's shared among the steps is unknown.", "That check is of clean faces. Among spectators only two values were checked, water's binding among O on Ru and CO's barrier to burning among O on Rh (with 0.44 of a layer, against the measured 0.5), and the mean absolute error was 0.18 eV (20% of the mean size) in rev-vdW-DF2, 0.33 (37%) in r²SCAN+rVV10, 0.18 (21%) in optB88-vdW and 0.27 (30%) in RPBE. These are too few for a pass.", "A lower arrangement may exist. A fragment that is no step's reactant has seldom had such a start.", "Of 161 random states and tops on covered faces, a search twice as long from another seed found one lower by over 0.1 eV for 29 (18%), by 1.12 eV at most, and only a higher one for 25. It found one for 1 of the 2 that had none.", "In 14 random cases with no spin in the narrower cells, VASP's r²SCAN+rVV10 gave the saddles' heights over their two ends within 0.008 eV of this program's on average (1.0% of their mean size), and 0.04 eV at worst."], "outcome": "The top is a saddle that was converged on DFT's forces, with a negative curvature along its mode. DFT relaxations from its two sides gave the structures before and after it. Those could stop at 0.05 eV/Å, so either may be a shelf and no true minimum.", "top_above_the_reactants_eV": {"covered": {"rev-vdW-DF2": 0.13, "r²SCAN+rVV10": 0.26, "optB88-vdW": 0.12, "RPBE": 0.01, "range": "0.25 eV, 192% of their mean size (0.14 eV without RPBE)"}, "clean": {"rev-vdW-DF2": 0.03, "r²SCAN+rVV10": 0.04, "optB88-vdW": 0.04, "RPBE": 0.02}}, "top_above_the_free_molecule_eV": {"covered": {"rev-vdW-DF2": -1.63, "r²SCAN+rVV10": -1.88, "optB88-vdW": -1.59, "RPBE": -0.39, "range": "1.49 eV, 109% of their mean size (0.29 eV without RPBE)", "signs": "agree"}, "clean": {"rev-vdW-DF2": -2.53, "r²SCAN+rVV10": -2.82, "optB88-vdW": -2.44, "RPBE": -1.8}}, "top_above_the_products_eV": {"covered": {"rev-vdW-DF2": 0.11, "r²SCAN+rVV10": 0.14, "optB88-vdW": 0.07, "RPBE": 0.03, "range": "0.11 eV, of values near zero (0.07 eV without RPBE)"}, "clean": {"rev-vdW-DF2": 0.06, "r²SCAN+rVV10": 0.03, "optB88-vdW": 0.06, "RPBE": 0.06}}, "reaction_energy_eV": {"covered": {"rev-vdW-DF2": 0.02, "r²SCAN+rVV10": 0.12, "optB88-vdW": 0.05, "RPBE": -0.02, "range": "0.14 eV, of values near zero (0.10 eV without RPBE)", "signs": "too near zero to tell"}, "clean": {"rev-vdW-DF2": -0.03, "r²SCAN+rVV10": 0.01, "optB88-vdW": -0.01, "RPBE": -0.04}}, "rise_of_the_top_from_the_clean_face_eV": {"rev-vdW-DF2": 0.9, "r²SCAN+rVV10": 0.94, "optB88-vdW": 0.85, "RPBE": 1.4, "range": "0.55 eV, 54% of their mean size (0.09 eV without RPBE)", "signs": "agree"}, "entrance": {"about": "A rough estimate of what it costs to get through the layer. PET-MAD pressed the molecule through the layer onto the slab and lifted it off in several ways, and DFT relaxed only the highest point of the lowest one or two, with the height of its centre held and springs that keep its bonds from stretching far, which can raise it. A point whose layer then moved by over 0.8 Å is passed over, so the easiest way in may be lower. It lay 3.7 Å from the slab. That is no saddle, it includes any rearranging of the layer, and the factor has no entropy. The layer moved by up to 0.6 Å in that relaxation, so a point further in may lie higher.", "above_the_free_molecule_eV": {"r²SCAN+rVV10": 0.25, "optB88-vdW": 0.23, "RPBE": 0.84, "signs": "agree"}, "°C": [200, 300, 400], "log10_Boltzmann_factor": {"rev-vdW-DF2": [-3.3, -2.8, -2.3], "r²SCAN+rVV10": [-2.7, -2.2, -1.9], "optB88-vdW": [-2.4, -2.0, -1.7], "RPBE": [-9.0, -7.4, -6.3], "range": [6.6, 5.4, 4.6], "range_without_RPBE": [0.9, 0.8, 0.6]}}, "rates": {"about": "By transition-state theory, at kT/h over the highest in free energy of the top and the two sides, with no tunnelling, diffusion or count of equivalent paths. Where two fragments meet, a constant is per site, and is to be multiplied by both coverages. The adsorbate's atoms vibrate harmonically on a rigid slab, with imaginary modes and those under 50 cm⁻¹ raised to that, which understates the entropy of what is loosely bound. They leave out the layer's own vibrations and the entropy of its arrangements.", "°C": [200, 300, 400], "forward": {"rev-vdW-DF2_zero_point_change_to_the_top_eV": -0.02, "rev-vdW-DF2_prefactor_over_the_top_at_300_°C_per_s": "1.9e+12", "log10_rate_constant_per_s": {"rev-vdW-DF2": [11.1, 11.3, 11.5], "r²SCAN+rVV10": [9.8, 10.2, 10.5], "optB88-vdW": [11.2, 11.4, 11.6], "RPBE": [12.4, 12.4, 12.4], "range": [2.6, 2.2, 1.9], "range_without_RPBE": [1.4, 1.2, 1.1]}}, "backward": {"rev-vdW-DF2_zero_point_change_to_the_top_eV": -0.02, "rev-vdW-DF2_prefactor_over_the_top_at_300_°C_per_s": "2.2e+12", "log10_rate_constant_per_s": {"rev-vdW-DF2": [11.4, 11.6, 11.7], "r²SCAN+rVV10": [11.1, 11.4, 11.5], "optB88-vdW": [11.8, 11.9, 12.0], "RPBE": [12.2, 12.2, 12.3], "range": [1.1, 0.8, 0.8], "range_without_RPBE": [0.7, 0.5, 0.5]}}, "from_the_gas": {"about": "Of an ideal gas that is trapped at every collision, and then either leaves or takes this step, on 15 sites a nm². It assumes a free way to where the path begins, which may be a ready hole in the layer, so the real chance may be orders of magnitude lower, as by the entrance's factor.", "collisions_per_site_and_s_at_10_Pa": [11000.0, 9600.0, 8900.0], "log10_chance_per_collision_if_the_way_in_is_free": {"rev-vdW-DF2": [0.0, 0.0, 0.0], "r²SCAN+rVV10": [0.0, 0.0, 0.0], "optB88-vdW": [0.0, 0.0, 0.0], "RPBE": [-2.0, -2.6, -3.0], "range": [2.0, 2.6, 3.0], "range_without_RPBE": [0.0, 0.0, 0.0]}}}, "in_rev-vdW-DF2": {"apart": {"AlH(CH3)2*": "Al to 2 Al and 2 Co; H to 1 Co", "Al(CH3)2*": "Al to 2 Al and 2 Co", "H*": "H to 1 Al and 2 Co"}, "along_the_path": {"before": {"eV_against_the_top_on_the_structures_mesh": -0.1, "parting_Al1–H10_Å": 1.9, "bonded": "Al to 2 Al and 2 Co; H to 1 Co"}, "top": {"eV_against_the_top_on_the_structures_mesh": 0.0, "parting_Al1–H10_Å": 2.29, "bonded": "Al to 2 Al and 2 Co; H to 1 Al and 1 Co"}, "after": {"eV_against_the_top_on_the_structures_mesh": -0.04, "parting_Al1–H10_Å": 2.62, "bonded": "Al to 2 Al and 2 Co; H to 1 Al and 2 Co"}}, "at_the_top": {"bonds_to_the_slab_Å": {"Al1–Co(s)": [2.4, 2.95], "Al1–Al(s)": [2.98, 3.09], "H10–Co(s)": [1.55], "H10–Al(s)": [1.99]}, "own_bonds_Å": {"Al1–C2": 2.0, "Al1–C6": 2.0}, "bader_charge_e": 0.11, "bader_charges_e": {"Al1": 1.98, "C2": -0.68, "C6": -0.69}, "work_function_eV": {"the_layer_alone": 4.19, "with_it": 4.41}, "wavenumbers_cm-1": "399i 79 124 136 145 178 191 212 240 265 536 557 566 605 614 631 699 1152 1167 1389 1392 1403 1412 1718 2907 2910 2966 2973 3002 3016", "to_the_nearest_spectators_Å": ["H4–H(l) 1.99", "H8–H(l) 2.01", "H10–C(l) 2.46"], "structure_Å": "Al1 0.00 0.00 2.17; C2 -0.56 1.40 3.47; H3 0.32 1.61 4.10; H4 -0.91 2.37 3.08; H5 -1.34 1.02 4.15; C6 0.46 -1.49 3.43; H7 1.25 -1.14 4.11; H8 0.77 -2.47 3.05; H9 -0.43 -1.65 4.07; H10 1.51 1.29 1.03; Al(s) -1.89 0.72 -0.03; Al(s) 1.40 -1.60 -0.07; Co(s) 0.57 0.70 -0.05; Co(s) -1.09 -1.66 -0.01; Al(s) 3.07 0.67 -0.03; H(l) -2.41 3.42 2.29; H(l) 2.31 -3.49 2.27; C(l) 2.51 3.29 2.08"}}, "doubts": ["Some of these results are doubtful; see the notes after them."], "notes_on_the_results": {"doubts": ["In rev-vdW-DF2 1 of 3 starts of AlH(CH3)2* on the clean face didn't stay as they were. The lowest of those became Al(CH3)* + CH3* + H*, 0.41 eV below the given state, which may be short-lived.", "On PET-MAD 37 of 112 starts of AlH(CH3)2* on the clean face broke up, so it may split as it lands. Its state is only the lowest that stayed whole.", "In rev-vdW-DF2 1 of 5 starts of Al(CH3)2* didn't stay as they were. The lowest of those bonded to a spectator, or changed or pushed off one, 0.13 eV above the given state.", "In rev-vdW-DF2 3 of 5 starts of Al(CH3)2* on the clean face didn't stay as they were. The lowest of those became Al(CH3)* + CH3*, 0.47 eV below the given state, which may be short-lived."]}, "run_times": ["a search for a fragment's layers with the learned potential PET-MAD (116 atoms): 4,839 s on 16 vCPUs (AMD EPYC).", "anneals by molecular dynamics, and relaxations with a learned potential, and not DFT (88 atoms): 26 s on one shared H100.", "relaxations with a learned potential, and not DFT (88 atoms): 2 s on one shared H100.", "rev-vdW-DF2 relaxation of a slab in our DFT code, 4 runs (88 atoms): 83 to 112 s each on 16 vCPUs (AMD EPYC).", "rev-vdW-DF2 single point on a slab in our DFT code, with a search for lower electronic states, 3 runs (88 to 98 atoms): 22 to 1,278 s each on 16 vCPUs (AMD EPYC, Intel Xeon).", "a search for a fragment's poses with the learned potential PET-MAD (74 atoms): 850 s on 16 vCPUs (AMD EPYC).", "a search for a step's saddles with the learned potential PET-MAD, 2 runs (74 to 98 atoms): 932 to 1,042 s each on 16 vCPUs (AMD EPYC).", "a search for a fragment's poses among spectators with the learned potential PET-MAD (98 atoms): 1,002 s on 16 vCPUs (AMD EPYC).", "rev-vdW-DF2 search for a saddle and its ends in our DFT code, with the learned potential PET-MAD choosing the steps (98 atoms): 921 s on 16 vCPUs (Intel Xeon).", "r²SCAN+rVV10 single point on a slab in our DFT code, with a search for lower electronic states, 2 runs (88 to 98 atoms): 84 to 98 s each on 16 vCPUs (AMD EPYC).", "optB88-vdW single point on a slab in our DFT code, with a search for lower electronic states, 2 runs (88 to 98 atoms): 39 to 45 s each on 16 vCPUs (AMD EPYC, Intel Xeon).", "RPBE single point on a slab in our DFT code, with a search for lower electronic states, 2 runs (88 to 98 atoms): 20 to 31 s each on 16 vCPUs (AMD EPYC).", "rev-vdW-DF2 force constants of an adsorbate by finite differences in our DFT code, 2 runs (98 atoms): 862 to 1,026 s each on 16 vCPUs (Intel Xeon)."]}